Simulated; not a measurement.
{"formula": "C16H16FN3O4", "space_group": "P-1", "property": "effective masses", "method": {"name": "r²SCAN+rVV10 without spin–orbit coupling or phonons, as the bare bands' conductivity masses, averaged over each edge's carriers at 300 K", "program": "The DFT code and BoltzTraP2 26.3.1"}, "notes": ["A carrier's mass is the harmonic mean over directions.", "The distance to the next band is the least at one k-point, among the states within 0.1 eV of the edge.", "A density-of-states mass gives the effective density of states at 300 K, and can lie under the conductivity mass where a band isn't parabolic.", "Values are capped at 50 mₑ. A heavier mass is only rough, and the interpolation's noise can make it far too light.", "Coordinates of k are in the reciprocal axes of the conventional cell.", "The remaining notes are on the crystal's structure and ground state.", "In a crystal of molecules, the gap in r²SCAN+rVV10 was typically 35 to 45% narrower than by G₀W₀ in our tests."], "structure": {"cell": {"a": 8.411, "b": 8.729, "c": 11.036, "alpha": 72.94, "beta": 69.66, "gamma": 75.59}, "sites": [["C", "2i", -0.0058, 0.2952, 0.4881], ["C", "2i", 0.0465, 0.144, 0.561], ["C", "2i", 0.0915, 0.7513, 0.0851], ["C", "2i", 0.1111, 0.8996, 0.2147], ["C", "2i", 0.1079, 0.3808, 0.3828], ["C", "2i", 0.1524, 0.596, 0.8017], ["C", "2i", 0.2101, 0.0004, 0.1033], ["C", "2i", 0.2178, 0.0742, 0.5248], ["C", "2i", 0.2348, 0.9666, 0.9796], ["C", "2i", 0.277, 0.1293, 0.1094], ["C", "2i", 0.2818, 0.3126, 0.3476], ["C", "2i", 0.3216, 0.0672, 0.8627], ["C", "2i", 0.3352, 0.1579, 0.4186], ["C", "2i", 0.3671, 0.2246, -0.0053], ["C", "2i", 0.3864, 0.194, 0.8692], ["C", "2i", 0.4717, 0.2845, 0.6362], ["H", "2i", 0.0456, 0.6482, 0.0798], ["H", "2i", 0.0143, 0.6438, 0.8274], ["H", "2i", 0.0623, 0.5014, 0.3314], ["H", "2i", 0.182, 0.5103, 0.8892], ["H", "2i", 0.1844, 0.5306, 0.7239], ["H", "2i", 0.2212, 0.7773, 0.8284], ["H", "2i", 0.2585, 0.1519, 0.2051], ["H", "2i", 0.2556, 0.9539, 0.5814], ["H", "2i", 0.3348, 0.0434, 0.7686], ["H", "2i", 0.3673, 0.5164, 0.2183], ["H", "2i", 0.3409, 0.2914, 0.6343], ["H", "2i", 0.4203, 0.3586, 0.0836], ["H", "2i", 0.47, 0.1046, 0.3905], ["H", "2i", 0.4491, 0.829, 0.3873], ["H", "2i", 0.471, 0.6141, 0.4352], ["H", "2i", 0.5228, 0.3608, 0.2416], ["O", "2i", 0.0724, 0.9378, 0.3328], ["O", "2i", 0.251, 0.7237, 0.7531], ["O", "2i", 0.4377, 0.3481, 0.9912], ["O", "2i", 0.4703, 0.2972, 0.7628], ["N", "2i", 0.0548, 0.776, 0.2075], ["N", "2i", 0.1738, 0.8395, 0.9726], ["N", "2i", 0.3986, 0.3936, 0.2369], ["F", "2i", 0.1732, 0.6392, 0.4764]], "relaxed_in": "r²SCAN+rVV10", "starting_structure": "a measured one from the Crystallography Open Database"}, "values": {"electron_mass_mₑ": 7.0, "electron_masses_by_direction_mₑ": {"along a": 2.7, "at 11° from the normal to the ac plane": 24, "at 23° from c": "over 50"}, "electron_density_of_states_mass_mₑ": 6.9, "effective_density_of_conduction_states_at_300_K_per_cm3": 4.5e+20, "conduction_bottom_at": "zone-boundary point k = (0.5, 0.5, 0)", "distance_to_the_next_conduction_band_eV": 0.18, "hole_mass_mₑ": 8.0, "hole_masses_by_direction_mₑ": {"along a": 3.4, "at 8° from the normal to the ac plane": 16, "at 6° from the normal to the ab plane": "over 50"}, "hole_density_of_states_mass_mₑ": 6.5, "effective_density_of_valence_states_at_300_K_per_cm3": 4.2e+20, "valence_top_at": "zone-boundary point k = (0, 0.5, 0.5)", "distance_to_the_next_valence_band_eV": 0.0}, "ground_state": {"method": "r²SCAN+rVV10", "program": "dft", "energy_above_hull_meV_per_atom": 256, "magnetic_order": "none"}, "notes_on_the_results": {"notes": ["Electrons, whose edge lies at the zone-boundary point k = (0.5, 0.5, 0): 2.70 mₑ along a, 24.2 at 11° from the normal to the ac plane and 59 at 23° from c, with a harmonic mean of 6.99. Their density-of-states mass, with all bands and valleys, is 6.86 mₑ. At the edge's own wavevector, the next band lies 0.31 eV higher. Among the states within 0.1 eV of the edge, that vertical distance falls to about 0.18 eV.", "Holes, whose edge lies at the zone-boundary point k = (0, 0.5, 0.5): 3.40 mₑ along a, 15.9 at 8° from the normal to the ac plane and 62 at 6° from the normal to the ab plane, with a harmonic mean of 8.04. Their density-of-states mass, with all bands and valleys, is 6.50 mₑ. At the edge's own wavevector, the next band lies 0.13 eV lower. Among the states within 0.1 eV of the edge, that vertical distance falls to zero.", "The remaining notes are on the crystal's structure and ground state.", "Its volume ends 9% smaller than in the measured structure from which it began. The calculation leaves out thermal and zero-point expansion."], "on_the_method": {"known_error": "We have no test on crystals of molecules or on bands as narrow as its electrons' and holes', whose masses depend strongly on the functional, and whose real carriers often hop as small polarons."}}, "run_times": {"this_property": ["r²SCAN+rVV10 single point with band energies, 4 runs (80 atoms, 18 k-points): from 26 s (bands at 46 k-points) to 83 s (bands at 297 k-points) on 16 vCPUs, summing to 3.7 min.", "BoltzTraP2, band interpolation and Boltzmann transport (80 atoms, 7 bands, 303 irreducible k-points): 3 s on 4 vCPUs (AMD EPYC).", "Together these used 60 vCPU-minutes."]}}